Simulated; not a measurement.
{"formula": "Sr2MnO3F", "space_group": "P4/nmm", "property": "band gap", "method": {"name": "HSE06, without phonons or spin–orbit coupling", "program": "dft", "known_error": "In our tests on 44 magnetic insulators of 3d metals, HSE06 missed the measured gap, mostly an edge of absorption, by 0.7 eV on average, and was usually too wide."}, "notes": ["Whether the gap is direct is judged in the zone of the magnetic cell, which is twice as large as the crystal's primitive cell and folds its bands.", "Excitations within a partly filled d shell can absorb light far below this gap.", "The remaining notes are on the crystal's structure and ground state.", "r²SCAN+U can choose the wrong magnetic order, or give one to a crystal that really has none."], "values": {"band_gap_eV": 2.79, "gap_type": "indirect", "least_direct_gap_eV": 2.95, "sizes_of_the_largest_moments_within_atomic_spheres_μB": {"Mn": 3.18, "O": 0.13}}, "structure": {"origin_choice": 2, "cell": {"a": 3.779, "c": 13.513}, "sites": [["Sr", "2c", 0.25, 0.25, 0.0989], ["Sr", "2c", 0.25, 0.25, 0.3783], ["Mn", "2c", 0.25, 0.25, 0.7662], ["O", "2c", 0.25, 0.25, 0.9172], ["O", "4f", 0.75, 0.25, 0.2558], ["F", "2c", 0.25, 0.25, 0.5632]], "relaxed_in": "r²SCAN+U (U = 1.7 eV on Mn)", "starting_structure": "a calculated one from the Open Quantum Materials Database"}, "ground_state": {"method": "r²SCAN+U", "program": "dft", "energy_above_hull_meV_per_atom": 27, "band_gap_eV": 1.32, "magnetic_order": "antiferromagnetic", "kind_of_order_is_decided_in_this_method": false}, "run_times": {"this_property": ["HSE06 single point with band energies (28 atoms, 16 k-points, bands at 5 k-points, spin-polarised): 64 s on 16 vCPUs (AMD EPYC)."]}}